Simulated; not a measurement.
{"film": "amorphous Si₄O₅N₂", "guest": "V", "charge": "0", "method": "Plane-wave PAW DFT in our DFT code, at Γ, in fixed periodic cells with one added atom of the guest. Many starts were proposed by a learned potential, and r²SCAN found every structure here, with a cutoff of 330 eV, coarse grids and a held total spin. Energies are single points at those structures, with a free spin and the program's search for lower electronic states, in r²SCAN, r²SCAN+rVV10 and PBEsol at 570 eV, and in HSE06 and DD-PBE0 at 510 eV. (The cutoffs are smooth, and the program's warnings quote their upper ends, 10% higher.) Another method may prefer another site, spin or path than r²SCAN's. DD-PBE0 is PBE0 with 1/ε∞ of exact exchange, here 0.39. A full shell with a wide gap was tested for a magnetic state only in r²SCAN. There is no spin–orbit coupling, and no thermal or zero-point term. A cell's highest filled and lowest empty Kohn–Sham levels are given where they lie at the guest, shifted for its images, which can put them outside the gap.", "cells": "The film is modelled by 6 periodic cells, with no surface, which were chosen from 32 for a low energy, a wide gap and few dangling bonds. First learned NEP potentials quenched them from the melt at a median rate of about 4 K/ps and a chosen density, with springs against gas molecules, and the learned PET-MAD-S 1.6 annealed those. r²SCAN, in an earlier build of our DFT code, then aged each by keeping whichever of over 100 local disturbances lowered it, and r²SCAN+rVV10 relaxed it to zero stress. This record uses 2 of them.", "check_against_measurements": "This film and charge haven't been checked. In the method's main check, which it missed, singly charged ions' barriers in SiO₂ and As₂Se₃ were about a quarter too low. Six looser comparisons were from 56% too low to 31% too high, and four disputed or doubtful measurements were missed by factors of 2 to 9.", "known_errors": "Cells' barriers scatter by a median 21% of their mean. A missed chain leaves a barrier too high, and a missed site too low. Searched twice as hard from another seed, 11 barriers under 2.8 eV moved by a mean of 7% (37% at worst). Higher ones are usually too high: 11 moved by a mean of 12% (39% at worst), mostly downwards. The RPA, at r²SCAN's structures, differed from 113 full shells' barriers by a mean of 4%, and VASP's r²SCAN from 14 barriers by 1%. In cells four times as large, 9 barriers at charge +1 moved by a mean of 1.4%, and 3 other saddles weren't found again. Real films have rarer and deeper traps, and other defects, than a few small cells do.", "film_alone": {"atoms_in_a_cell": {"N": 20, "O": 50, "Si": 40}, "density_g_per_cm3": 2.5, "r²SCAN_permittivity_at_Γ_as_a_median_of_three_cells": {"static": 4.71, "optical": 2.55}, "gap_at_Γ_eV": {"r²SCAN": 4.7, "r²SCAN+rVV10": 4.6, "PBEsol": 4.09, "HSE06": 5.65, "DD-PBE0": 7.7}}, "definitions": "A cell's barrier is the highest top on the lowest chain of hops found that takes the guest from its lowest site to a site at least 10 Å away, and counts from the lowest site. The search, in r²SCAN, pulled the guest from the low sites in many directions, ran elastic bands between some of them, converged the saddles that mattered, and relaxed to both sides of each. The other methods were run only at the first site and r²SCAN's one or two highest tops, so they can miss their own highest. It's that atom's own barrier, with no field and no other defect. The charge is the whole cell's, and the barrier has no correction for its images. The film's strain energy is that of its atoms as they stand, with the guest taken away, over the untouched film. Its lasting change compares the last site with the first, each emptied and relaxed. Two of the film's atoms count as bonded up to 0.33 Å over their covalent radii's sum, unless both are Si, Ge, B or P and they share two or more N, O or C neighbours. A bond is listed as broken or made only if their distance also changes by over 0.5 Å, and a metal's contacts with metals, Si or Ge aren't listed.", "this_charge's_mean_energy_over_the_stablest_at_mid-gap_eV": {"r²SCAN": 0.0, "HSE06": 0.0}, "mean_barrier_eV": {"r²SCAN": 2.75, "r²SCAN+rVV10": 2.74, "PBEsol": 2.66, "HSE06": 2.85, "DD-PBE0": 3.0}, "methods_spread_percent_of_r²SCAN's": 12, "methods_agree_on_the_cells'_order": true, "rates": {"about": "log₁₀ of the rate a second of such a move, from each method's mean barrier, with an assumed prefactor of 10¹³ a second, no field, and the film and the charge unchanged. An error of 0.2 eV is 1.5 powers of ten at 400 °C.", "100 °C": {"r²SCAN": -24.1, "r²SCAN+rVV10": -24.0, "PBEsol": -22.9, "HSE06": -25.5, "DD-PBE0": -27.5, "r²SCAN's_slowest_and_fastest_cells": [-29.7, -18.4]}, "400 °C": {"r²SCAN": -7.6, "r²SCAN+rVV10": -7.5, "PBEsol": -6.9, "HSE06": -8.3, "DD-PBE0": -9.5, "r²SCAN's_slowest_and_fastest_cells": [-10.7, -4.4]}}, "by_cell": {"cell 1": {"search": "12 paths that a learned potential proposed, 329 pulls (41 of them drawing together atoms of the film that had lost a bond) and 18 bands met 170 sites and 34 converged saddles, in 12,967 force calls, of which the last 3,895 gained little or nothing.", "barrier_eV": {"r²SCAN": 2.33, "r²SCAN+rVV10": 2.3, "PBEsol": 2.3, "HSE06": 2.44, "DD-PBE0": 2.54}, "r²SCAN": {"lowest_site": {"film's_bonds_changed": {"broken": {"Si–N": 1}, "made": {"Si–Si": 1}}, "neighbours_Å": "N 2.04, O 2.11, O 2.12, O 2.15", "guest's_Bader_charge_e": 1.45, "cell's_moment_μB": 3.0, "guest's_Hirshfeld_moment_μB": 2.73, "highest_filled_level": {"over_the_film's_valence_edge_eV": 1.67, "share_on_the_guest": 0.78}, "lowest_empty_level": {"over_the_film's_valence_edge_eV": 3.85, "share_on_the_guest": 0.75}, "film's_strain_energy_eV": 5.86, "atoms_within_3.6_Å_of_the_guest_xyz": "N 0.28 -2.02 0.15; O 0.75 -0.35 1.94; O -1.93 -0.10 0.87; O -1.42 1.04 -1.23; Si 0.15 -1.94 1.85; Si -2.68 0.84 -0.20; Si -0.76 -3.13 -0.56; Si -2.58 -1.71 1.08; O -2.25 -2.44 -0.36; Si 1.92 0.45 2.74; N 0.15 0.78 -3.29; Si -1.51 1.01 -2.89; O 1.99 1.90 2.06; N -1.49 -2.05 2.39"}, "highest_top": {"distance_from_the_lowest_site_Å": 9.7, "film's_bonds_changed_since_then": "none", "neighbours_Å": "O 2.01, O 2.02, O 2.05, O 2.53, N 2.56, Si 2.76", "guest's_Bader_charge_e": 1.46, "cell's_moment_μB": 3.0, "guest's_Hirshfeld_moment_μB": 2.57, "highest_filled_level": {"over_the_film's_valence_edge_eV": 1.61, "share_on_the_guest": 0.6}, "lowest_empty_level": {"over_the_film's_valence_edge_eV": 3.56, "share_on_the_guest": 0.78}, "film's_strain_energy_eV": 6.87, "atoms_within_3.6_Å_of_the_guest_xyz": "O -0.30 -1.98 0.09; O 1.82 -0.64 -0.60; O 0.64 1.57 -1.15; Si 0.22 2.45 0.27; O -0.41 -0.87 -2.34; N 1.23 1.71 1.47; Si 2.18 0.83 -1.43; Si -2.01 1.67 0.89; O -2.63 0.08 0.97; Si -0.30 -2.33 -1.55; O -2.33 1.73 -0.82; O -1.23 1.31 2.45; Si -0.62 -2.66 1.60; O -1.33 -1.55 2.54; Si 2.46 -2.15 -0.93; Si 0.21 1.90 2.89"}, "hops": [{"top_eV": 0.27, "top_is": "the highest point of a pull or a band, as no saddle converged", "neighbours_at_the_top_Å": "N 2.03, O 2.22, O 2.24, O 2.32", "next_site_eV": 0.11, "neighbours_there_Å": "N 1.99, O 2.16, O 2.25", "guest_moves_Å": 0.6, "film's_largest_move_Å": 0.3}, {"top_eV": 1.18, "neighbours_at_the_top_Å": "N 2.01, N 2.36, N 2.63, O 2.64, N 2.68", "next_site_eV": 0.79, "neighbours_there_Å": "N 1.97, O 2.12, O 2.12", "guest_moves_Å": 3.6, "film's_largest_move_Å": 0.3, "lesser_sites_passed": 3}, {"top_eV": 1.81, "neighbours_at_the_top_Å": "O 2.07, O 2.12, O 2.29, O 2.45", "next_site_eV": 1.57, "neighbours_there_Å": "O 2.03, O 2.17, O 2.22, O 2.57", "guest_moves_Å": 2.0, "film's_largest_move_Å": 0.3, "lesser_sites_passed": 1}, {"top_eV": 2.17, "neighbours_at_the_top_Å": "O 1.85, O 2.01", "next_site_eV": 0.85, "neighbours_there_Å": "O 1.99, O 2.12, O 2.14, O 2.17, O 2.19", "guest_moves_Å": 3.5, "film's_largest_move_Å": 0.5}, {"top_eV": 2.33, "neighbours_at_the_top_Å": "O 2.01, O 2.02, O 2.05, O 2.53, N 2.56, Si 2.76", "next_site_eV": 1.05, "neighbours_there_Å": "O 2.08, O 2.12, N 2.14, O 2.25, O 2.30", "guest_moves_Å": 2.7, "film's_largest_move_Å": 0.7}], "film's_bonds_changed_at_the_end": "none", "lasting_change_in_the_film_eV": 0.0}}, "cell 2": {"search": "9 paths that a learned potential proposed, 733 pulls (91 of them drawing together atoms of the film that had lost a bond) and 11 bands met 233 sites and 70 converged saddles, in 22,061 force calls, of which the last 7,399 gained little or nothing.", "barrier_eV": {"r²SCAN": 3.16, "r²SCAN+rVV10": 3.17, "PBEsol": 3.02, "HSE06": 3.26, "DD-PBE0": 3.45}, "r²SCAN": {"lowest_site": {"film's_bonds_changed": {"broken": {"Si–N": 1, "Si–O": 1}, "made": {"Si–O": 1}}, "neighbours_Å": "O 2.12, O 2.15, N 2.19, O 2.47, Si 2.54", "guest's_Bader_charge_e": 1.31, "cell's_moment_μB": 3.0, "guest's_Hirshfeld_moment_μB": 2.67, "highest_filled_level": {"over_the_film's_valence_edge_eV": 1.41, "share_on_the_guest": 0.81}, "lowest_empty_level": {"over_the_film's_valence_edge_eV": 3.71, "share_on_the_guest": 0.7}, "film's_strain_energy_eV": 3.56, "atoms_within_3.6_Å_of_the_guest_xyz": "O -1.99 -0.66 -0.34; O 1.85 1.05 0.32; N 0.15 1.35 -1.72; O -0.59 -0.29 2.38; Si 0.76 -2.35 0.57; Si 1.44 2.10 -0.92; O -0.41 2.18 1.93; Si -1.39 1.10 2.64; Si -2.11 -1.62 -1.74; O -0.49 -2.74 1.63; Si -3.15 -0.36 0.80; Si 3.17 0.23 0.88; O -2.71 0.88 1.72; O 3.28 -0.94 -0.21; Si -0.40 3.36 0.82; Si -0.48 -1.83 2.95; O -1.48 -2.99 -1.09; O 0.96 3.39 -0.04; O -1.71 3.10 -0.10"}, "highest_top": {"distance_from_the_lowest_site_Å": 8.9, "film's_bonds_changed_since_then": "none", "neighbours_Å": "O 2.01, O 2.02, O 2.06, O 2.29, Si 2.36, O 2.43", "guest's_Bader_charge_e": 1.35, "cell's_moment_μB": 3.0, "guest's_Hirshfeld_moment_μB": 2.51, "highest_filled_level": {"over_the_film's_valence_edge_eV": 1.16, "share_on_the_guest": 0.84}, "lowest_empty_level": {"over_the_film's_valence_edge_eV": 2.82, "share_on_the_guest": 0.31}, "film's_strain_energy_eV": 6.15, "atoms_within_3.6_Å_of_the_guest_xyz": "O -0.54 -0.75 -1.78; O 1.02 -0.98 1.45; O -0.69 1.59 -1.11; O -2.02 0.57 0.92; Si 2.16 -0.94 0.18; O 0.57 1.53 1.79; Si -1.82 1.99 0.02; Si 1.14 -1.76 -1.78; Si -0.93 0.67 -2.52; Si 0.96 0.17 2.63; O -1.32 -2.90 0.85; O -1.28 3.10 1.03; O 0.37 -3.13 -1.57; O -0.30 -0.28 3.51; N 2.69 -2.10 -0.97"}, "hops": [{"top_eV": 2.81, "top_is": "the highest point of a pull or a band, as no saddle converged", "neighbours_at_the_top_Å": "O 2.09, O 2.10, N 2.20, O 2.53, O 2.56", "next_site_eV": 1.75, "neighbours_there_Å": "O 1.93, O 2.19, O 2.19, O 2.20, O 2.48", "guest_moves_Å": 4.3, "film's_largest_move_Å": 1.1, "lesser_sites_passed": 3}, {"top_eV": 2.77, "neighbours_at_the_top_Å": "O 2.11, N 2.12, O 2.13, O 2.48", "next_site_eV": 2.18, "neighbours_there_Å": "N 1.90, O 2.04, O 2.15, Si 2.43", "guest_moves_Å": 2.1, "film's_largest_move_Å": 1.1, "lesser_sites_passed": 2}, {"top_eV": 2.81, "neighbours_at_the_top_Å": "N 1.91, O 1.98, O 2.38, Si 2.39, O 2.78", "next_site_eV": 1.23, "neighbours_there_Å": "O 2.07, O 2.07, N 2.16, N 2.29, O 2.30, O 2.42", "guest_moves_Å": 3.6, "film's_largest_move_Å": 0.7, "lesser_sites_passed": 3}, {"top_eV": 2.83, "neighbours_at_the_top_Å": "O 1.98, O 2.02, N 2.14, O 2.15, O 2.48, O 2.56", "next_site_eV": 2.54, "neighbours_there_Å": "O 2.00, O 2.08, O 2.12, O 2.20, N 2.24, O 2.24, Si 2.40", "guest_moves_Å": 2.0, "film's_largest_move_Å": 0.3}, {"top_eV": 3.16, "neighbours_at_the_top_Å": "O 1.96, O 2.10, O 2.10, O 2.23, O 2.57, O 2.58", "next_site_eV": 2.17, "neighbours_there_Å": "O 1.97, O 2.08, O 2.22, O 2.28, O 2.36, Si 2.70", "guest_moves_Å": 1.7, "film's_largest_move_Å": 1.5, "lesser_sites_passed": 3}, {"top_eV": 3.16, "neighbours_at_the_top_Å": "O 2.01, O 2.02, O 2.06, O 2.29, Si 2.36, O 2.43", "next_site_eV": 0.0, "neighbours_there_Å": "O 2.12, O 2.15, N 2.19, O 2.47, Si 2.54", "guest_moves_Å": 3.5, "film's_largest_move_Å": 1.5, "lesser_sites_passed": 1}], "film's_bonds_changed_at_the_end": "none", "lasting_change_in_the_film_eV": 0.0}}}, "run_times": ["further relaxations at one charge, in r²SCAN at the searches' cutoff, in our DFT code, 2 runs (111 atoms): 140 to 147 s each on one H100.", "a stretch of the search for hops, in r²SCAN at the searches' cutoff, in our DFT code, 5 runs (111 atoms): 433 to 4,222 s each on one H100.", "searches for saddles and their ends with a learned potential, and not DFT, 4 runs (111 atoms): 343 to 525 s each on one shared H100.", "saddles from proposed paths, in r²SCAN at the searches' cutoff, in our DFT code, 2 runs (111 atoms): 489 to 667 s each on one H100.", "bands that could complete a lower chain, in r²SCAN at the searches' cutoff, in our DFT code (111 atoms): 111 s on one H100.", "single points in r²SCAN, with the search for lower states, in our DFT code, 7 runs (110 to 111 atoms): 125 to 714 s each on 8 vCPUs (AMD EPYC 9755).", "single points in r²SCAN, then r²SCAN+rVV10, then PBEsol, with the search for lower states, in our DFT code, 6 runs (111 atoms): 212 to 309 s each on 8 vCPUs (AMD EPYC 9755).", "single points in HSE06, then DD-PBE0, with the search for lower states, in our DFT code, 6 runs (111 atoms): 28 to 63 s each on one H100.", "relaxations of the film with the guest taken out, in r²SCAN at the searches' cutoff, in our DFT code, 2 runs (110 atoms): 276 to 549 s each on 4 vCPUs (AMD EPYC 9755)."]}